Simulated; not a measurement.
{"formula": "CsRb2Sn2F7", "space_group": "C2/m", "property": "orbital make-up of the electronic states", "method": {"name": "r²SCAN, with Löwdin's projections of the states", "program": "our DFT code", "known_error": "In our tests on 61 crystals, our DFT code and VASP agreed within 0.05 eV on a centre and 1 point on a share nine times in ten, but another choice of orbitals often changes a share by 10 to 60% of itself, and typically moves a centre by 0.1 eV, or by 0.3 for an early metal's d and 0.7 for a metal's p."}, "notes": ["Our DFT code projects the states on free atoms' orbitals, made orthogonal by Löwdin's method, and our own script averages over energy, so counts and shares are approximate.", "A shell's centre is the mean energy of the middle 80% of its filled states, over all its element's atoms, and its marks are the means around their 10% and 90% points. Its count includes its share of the bonds, so a formally empty shell has one too.", "What a shell has below the lowest energy that is counted, as in the 2s bands of N, O and F, is left out, so its count can be short.", "Energies are from the valence-band top, and states are counted down to −12 eV, or −17 for Cs 5p, Rb 4p and Sn 5s. A shell may have gaps between its marks, so its centre is a mean and needn't be a level. Weight in a distant band can pull a mark far out, and the centre too.", "The shares of the highest filled and the lowest empty state are means over any states that are degenerate with them. Those within 0.3 eV can differ, since a flatter band nearby can outweigh that state.", "The empty d shell of Cs isn't projected on, so the other atoms' shares take in part of that weight.", "These states are calculated without spin–orbit coupling, which would split Cs 5p, Rb 4p and Sn 5p.", "The remaining notes are on the crystal's structure and ground state.", "The gap of a halide in r²SCAN is typically 25 to 35% too narrow, by our tests."], "caution": "Some of these results are doubtful; see the notes after them.", "structure": {"cell": {"a": 6.766, "b": 7.392, "c": 11.339, "beta": 104.57}, "sites": [["Cs", "2a", 0, 0, 0], ["Rb", "4i", 0.1364, 0, 0.3562], ["Sn", "4i", 0.4288, 0, 0.7906], ["F", "2b", 0, 0.5, 0], ["F", "4i", 0.2445, 0, 0.6003], ["F", "8j", 0.2177, 0.1911, 0.8096]], "relaxed_in": "r²SCAN", "starting_structure": "a calculated one from the Alexandria database"}, "values": {"filled_shells": {"Cs 5p": {"electrons_per_atom": 5.9, "centre_eV": -7.8, "lower_mark_eV": -7.9, "upper_mark_eV": -7.3}, "Rb 4p": {"electrons_per_atom": 6.0, "centre_eV": -10.41, "lower_mark_eV": -10.5, "upper_mark_eV": -10.3}, "Sn 5s": {"electrons_per_atom": 1.6, "centre_eV": -3.65, "lower_mark_eV": -7.5, "upper_mark_eV": -0.4}, "Sn 5p": {"electrons_per_atom": 1.0, "centre_eV": -3.63, "lower_mark_eV": -6.1, "upper_mark_eV": -0.5}, "F 2p": {"electrons_per_atom": 5.7, "centre_eV": -4.02, "lower_mark_eV": -5.7, "upper_mark_eV": -3.1}}, "shares_within_0.3_eV_of_the_valence_band_top_percent": {"Sn 5s": 42, "F 2p": 33, "Sn 5p": 21, "the rest": 4}, "shares_within_0.3_eV_of_the_conduction_band_bottom_percent": {"Sn 5p": 47, "F 2p": 5, "Sn 5s": 3, "the rest": 45}, "shares_of_the_highest_filled_state_percent": {"Sn 5s": 41, "F 2p": 33, "Sn 5p": 23, "the rest": 3}, "shares_of_the_lowest_empty_state_percent": {"Sn 5p": 25, "F 2p": 6, "Sn 5s": 3, "the rest": 66}}, "ground_state": {"method": "r²SCAN", "program": "our DFT code", "energy_above_hull_meV_per_atom": 57, "magnetic_order": "none"}, "notes_on_the_results": {"notes": ["The highest energy at which Cs 5p holds most of the states is −7.62 eV, with no empty range between that and the next filled states. The highest energy at which Rb 4p holds most of the states is −10.32 eV, and the next band begins 2.25 eV above that.", "The rest of the states lies in shells that aren't named, such as most elements' outer s, or in no orbital, as between the atoms. At the conduction-band bottom it is so large that the named shells are a poor description. Most metals' empty p shells aren't projected on, so their neighbours' counts and shares take in part of that weight."]}, "run_times": {"this_property": ["Our DFT code, r²SCAN single point with density of states (12 atoms, 75 k-points, 720-point k-mesh for the density of states): 21 s on 16 vCPUs (Intel Xeon)."]}}